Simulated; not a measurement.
{"formula": "CsRh5S8", "space_group": "C2/m", "property": "electric field gradients and quadrupole couplings", "method": {"name": "r²SCAN", "program": "dft", "known_error": "In our tests on 74 crystals, 83 quadrupole couplings of various elements lay typically 10% from the measured ones, and within 25% four times in five, though small ones can be far off."}, "notes": ["The gradients are for atoms at rest. Vzz is the tensor's principal value of largest size. A coupling is the size of eQVzz/h, for the isotope's tabulated quadrupole moment Q (Stone, IAEA, INDC(NDS)-0833, 2021). A site's number counts its element's sites in the structure's order."], "caution": "Some of these results are doubtful; see the notes after them.", "values": {"sites": {"Cs": {"Vzz_1e21_V_per_m2": -8.4, "asymmetry": 0.82, "isotope": "133Cs", "quadrupole_coupling_size_MHz": 0.696, "highest_NQR_line_MHz": 0.138}, "Rh1": {"Vzz_1e21_V_per_m2": -5.17, "asymmetry": 0.73}, "Rh2": {"Vzz_1e21_V_per_m2": -4.04, "asymmetry": 0.07}, "Rh3": {"Vzz_1e21_V_per_m2": -3.06, "asymmetry": 0.01}, "S1": {"Vzz_1e21_V_per_m2": 2.5, "asymmetry": 0.2, "Vzz_axis": "towards a neighbouring Rh", "isotope": "33S", "quadrupole_coupling_size_MHz": 4.19, "highest_NQR_line_MHz": 2.11}, "S2": {"Vzz_1e21_V_per_m2": -3.2, "asymmetry": 0.24, "Vzz_axis": "at 69° to its shortest bond (to Rh)", "isotope": "33S", "quadrupole_coupling_size_MHz": 5.36, "highest_NQR_line_MHz": 2.71}, "S3": {"Vzz_1e21_V_per_m2": -5.81, "asymmetry": 0.47, "Vzz_axis": "at 59° to its shortest bond (to Rh)", "isotope": "33S", "quadrupole_coupling_size_MHz": 9.75, "highest_NQR_line_MHz": 5.05}, "S4": {"Vzz_1e21_V_per_m2": -6.09, "asymmetry": 0.82, "Vzz_axis": "at 66° to its shortest bond (to Rh)", "isotope": "33S", "quadrupole_coupling_size_MHz": 10.2, "highest_NQR_line_MHz": 5.66}}}, "structure": {"cell": {"a": 18.174, "b": 3.527, "c": 8.685, "beta": 105.73}, "sites": [["Cs", "2a", 0, 0, 0], ["Rh", "2d", 0, 0.5, 0.5], ["Rh", "4i", 0.1599, 0, 0.4728], ["Rh", "4i", 0.2028, 0, 0.8289], ["S", "4i", 0.0778, 0, 0.6349], ["S", "4i", 0.2619, 0, 0.3444], ["S", "4i", 0.323, 0, 0.0162], ["S", "4i", 0.412, 0, 0.6622]], "relaxed_in": "r²SCAN", "starting_structure": "a calculated one from the Alexandria database"}, "ground_state": {"method": "r²SCAN", "program": "dft", "energy_above_hull_meV_per_atom": 0, "magnetic_order": "none"}, "notes_on_the_results": {"notes": ["By Löwdin's projections, S2's p orbital along the axis of Vzz holds 1.57 electrons, and the two across it 1.50 each on average; S3's p orbital along the axis of Vzz holds 1.54 electrons, and the two across it 1.41 each on average; S4's p orbital along the axis of Vzz holds 1.55 electrons, and the two across it 1.42 each on average. These counts move charge from anions to cations, so they compare only between sites with like neighbours, and to about 0.03 electron. In our tests an imbalance of under 0.2 electron followed the gradient poorly.", "Where the asymmetry is near 1, Vzz's sign and axis say little.", "The remaining notes are on the crystal's structure and ground state.", "At its size, the gap in r²SCAN is typically 20 to 40% too narrow, by our tests, and can be under half the real one."]}, "run_times": {"this_property": ["r²SCAN single point with electric field gradients (14 atoms, 192 k-points): 13 s on 16 vCPUs (Intel Xeon).", "r²SCAN single point (14 atoms, 192 k-points): 14 s on 16 vCPUs (Intel Xeon).", "Together these used 7.2 vCPU-minutes."]}}